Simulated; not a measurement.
{"formula": "CdGeAs2", "space_group": "I-42d", "property": "sound speeds, the Debye temperature, and rough estimates of the thermal conductivity", "method": {"name": "Christoffel's equation for sound, starting from the crystal as relaxed in r²SCAN+D4", "program": "dft", "run_in": "r²SCAN+D4", "by_quantity": ["Debye temperature, longitudinal speed of sound, transverse speed of sound: r²SCAN+D4, from the elastic constants"], "in_general": "The elastic constants, from strained cells in the ground state's own method, give the speeds and the Debye temperature. Cahill's model gives the conductivity of a glass, and Slack's formula a rough one for the crystal, with no scattering calculated and the anharmonicity guessed from Poisson's ratio. In our test on 51 measured crystals, with r²SCAN's elastic constants, Slack's was typically off by a factor of 2.6, either way. The ground state's own program gives the stresses. Our own scripts fit the elastic constants to them, and apply the published formulas."}, "values": {"longitudinal_sound_speed_of_a_polycrystal_in_km/s": 4.35, "shear_sound_speed_of_a_polycrystal_in_km/s": 2.37, "Debye_mean_of_the_sound_speeds_in_km/s": 2.62, "highest_sound_speed_in_any_direction_in_km/s": 4.63, "lowest_sound_speed_in_any_direction_in_km/s": 1.85, "acoustic_impedance_of_a_polycrystal_in_MRayl": 24.2, "Debye_temperature_from_the_elastic_constants_in_K": 267, "least_lattice_thermal_conductivity_at_300_K_by_Cahill's_model_in_W/(m_K)": 0.56, "lattice_thermal_conductivity_at_300_K_by_Slack's_formula_in_W/(m_K)": 4.2}, "structure": {"cell": {"a": 5.959, "c": 11.252}, "sites": [["Cd", "4a", 0, 0, 0], ["Ge", "4b", 0, 0, 0.5], ["As", "8d", 0.2786, 0.25, 0.125]], "relaxed_in": "r²SCAN+D4", "starting_structure": "a calculated one from the Materials Project"}, "notes_on_the_results": {"notes": ["Sound, from the elastic constants by the DFT code's r²SCAN+D4: in a polycrystal 4.35 km/s lengthwise and 2.37 in shear, from a bulk modulus of 63.4 GPa, a shear modulus of 31.3 GPa and a density of 5.57 g/cm³. Its acoustic impedance is 24.2 MRayl.", "The three waves' speeds in km/s are 4.12, 2.77 and 2.69 along a; 3.86, 2.77 and 2.77 along c. Over all directions they range from 1.85 to 4.63.", "Debye temperature: 267 K, from a mean speed of 2.62 km/s, which is over the single crystal's directions and weights the slowest waves most.", "Cahill's model gives 0.56 W/(m K) at 300 K for the conductivity that its lattice would have as a glass, which is roughly the least that it could have.", "Slack's formula gives 4.2 W/(m K) at 300 K, for 8 atoms in the primitive cell and a Grüneisen parameter of 1.70, which is only guessed from Poisson's ratio, 0.29. No scattering of phonons was calculated.", "A scan of these strained cells with the program dftd4 found no sharp step in D4."]}, "run_times": {"this_calculation": ["r²SCAN+D4 relaxation in a fixed cell for the elastic constants, 5 runs (8 atoms, 12×12×12 k-mesh): from 33 s (2 steps) to 3.1 min (4 steps) on 16 vCPUs, summing to 10 min.", "dftd4, D4 dispersion coefficients under strain (8 atoms): 1 s on 4 vCPUs (AMD EPYC).", "Together these used 2.7 vCPU-hours."]}}